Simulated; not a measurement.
{"material": "amorphous SiO₂/largely crystalline HfO₂ with an oxide layer of 75% Ga and 25% Sc", "family": "dipole layers between amorphous silica and largely crystalline hafnia", "design": {"dopant": "Sc", "codopant": "Ga", "share": 75}, "added_cations_1e14_per_cm2": {"Ga": 5.44, "Sc": 1.81}, "method": "Learned potentials made this structure. NEP89 quenched the two films, and PET-MAD relaxed them, and then, with every mass set to 25 u, melted the middle of the stack at 5000 K, held it at 3200 K for 4.5 ps, cooled it to 1400 K in 9 ps and then to 100 K, and relaxed it. r²SCAN at 500 eV (PAW, Γ point, dipole correction) then relaxed it for up to 12 steps, towards 0.12 eV/Å. Atoms tagged 0 stayed where the potentials put them, and those tagged 2 moved as one body. The undoped stacks' and crystalline oxides' values were calculated beforehand in the DFT code, with the same PAW files. A threshold shift is the vacuum step of a blank, which is the same stack with a layer of HfO₂, less this stack's.", "check_against_measurements": "This method missed its check: for six elements, differences between mean shifts were 0.32 V off, where 0.25 was allowed and predicting no change gives 0.44. That supports a large change's direction, and not its size. The other quantities are unchecked. No measured shift was compared for Ga. Measured with Sc alone, in other stacks: −0.05 V for a whole film of its oxide, with fixed charge taken out (Adachi et al., ECS Transactions 11(4), 157, 2007).", "limits": "There is no silicon channel, gate metal or fixed charge, and the layer was put at the interface by hand. The potentials have no explicit long-range electrostatics. PET-MAD's energies favour large dipoles more than r²SCAN's do, so it probably exaggerates differences between layers. The slab's free faces can set its gap. The melt's height is fixed by an assumed volume for each oxide, which the added thickness mostly repeats.", "note": "This is one small glass. Its step scatters from glass to glass by 0.6 to 1.2 V, depending on the layer, so only the mean of many is a prediction. A state's shares are as the DFT code divides it among the atoms, and another division would give other shares.", "zero_of_the_shifts": "The blank only adds HfO₂ to HfO₂, which should shift nothing, yet its vacuum step lies 0.26 ± 0.05 V from that of the stack with no layer, for an unknown cause. So the zero of these shifts is unsure by about that much, and those from the blank were mostly more negative than the measured ones.", "threshold_shift_of_all_cells_V": {"mean": 0.043, "standard_error": 0.068, "cells": 127, "mean_from_the_stack_with_no_layer": 0.308}, "r2SCAN": {"vacuum_step_hafnia_less_silica_eV": -1.925, "slab_gap_eV": 3.961, "highest_filled_state_shares": {"O": 0.93, "Si": 0.0, "Hf": 0.02, "Ga": 0.0, "Sc": 0.05}, "lowest_empty_state_shares": {"O": 0.41, "Si": 0.0, "Hf": 0.54, "Ga": 0.04, "Sc": 0.0}, "threshold_shift_V": -0.002, "largest_force_left_eV_per_angstrom": 0.226, "dopants": {"Ga": {"effective_coordination_number": 3.79, "oxygen_bond_angstrom": 1.855, "share_of_its_oxygens_on_Si": 0.52, "share_of_its_oxygens_on_Hf": 0.48}, "Sc": {"effective_coordination_number": 3.74, "oxygen_bond_angstrom": 2.012, "share_of_its_oxygens_on_Si": 0.0, "share_of_its_oxygens_on_Hf": 0.83}}, "Si_O_Si_bridges": 40, "oxygens_on_one_Si": 16, "O_O_bonds": 0}, "structure_from_the_learned_potentials": {"cell_angstrom": [10.5, 10.5, 28.0], "elements": "O O O O Si O O Si Si Si O O Si O O O O Si Si O O O O O Si Si O Si O O O O O Si Si Si O Si Si Si Si O O O O O O Si O O O O O O O O O O Si Si Si O O Si O O Si O O O Si O O O O O Hf O O Hf O O O O Hf O O O O O O O Hf O Hf O Hf O O Hf O O Hf Hf Hf Hf O Hf Hf O O Hf O O Hf O O O O O O Hf Hf O Hf O O O O O Hf Hf Hf O O Hf O Hf O O Hf O O O O Ga Ga O Ga O O O O Ga O Sc Ga Ga O O O O O Sc", "tags": "10110100000110001001000101100101011111111000110110010101111011101001000121111222212212211111221112221112111221121212212121112112121222221221122211111111111111111111", "positions_angstrom": [[0.891, 5.786, 10.599], [8.428, 9.501, 7.149], [1.192, 2.613, 9.385], [2.992, 5.518, 12.05], [6.46, 1.243, 5.672], [7.825, 6.962, 11.528], [7.334, 5.438, 5.389], [0.918, 10.482, 6.187], [5.293, 10.36, 7.917], [8.407, 6.592, 5.848], [3.147, 2.494, 5.756], [8.387, 3.936, 11.732], [7.574, 8.503, 11.078], [2.041, 4.934, 5.726], [6.105, 4.55, 7.639], [6.341, 0.931, 7.265], [5.252, 0.127, 9.501], [0.314, 2.493, 7.999], [7.405, 8.448, 7.844], [1.588, 9.983, 9.922], [0.814, 1.424, 6.909], [8.409, 8.034, 5.017], [5.873, 8.886, 7.456], [4.598, 5.235, 9.813], [0.693, 5.272, 6.593], [5.845, 1.468, 10.248], [5.27, 1.591, 11.735], [3.574, 0.929, 5.801], [9.287, 2.164, 8.392], [5.337, 2.751, 9.385], [3.861, 0.274, 7.276], [2.71, 0.35, 14.511], [2.281, 0.068, 5.289], [0.432, 9.386, 8.922], [1.681, 6.453, 11.847], [9.445, 3.268, 12.774], [4.454, 8.334, 13.784], [0.238, 6.326, 9.202], [8.99, 1.134, 9.62], [9.744, 9.785, 15.739], [2.041, 9.472, 11.388], [7.872, 6.982, 7.34], [10.147, 10.115, 5.238], [5.003, 0.852, 5.002], [8.787, 9.466, 11.466], [0.012, 7.911, 9.367], [0.218, 3.897, 7.258], [4.464, 5.737, 11.347], [2.206, 1.553, 11.66], [9.927, 5.966, 5.822], [1.153, 6.205, 7.821], [6.274, 9.153, 11.866], [7.592, 0.254, 5.012], [0.889, 9.743, 12.558], [3.555, 4.084, 7.766], [7.481, 1.289, 10.138], [2.144, 7.88, 11.266], [9.125, 1.729, 13.276], [0.944, 2.277, 10.969], [6.264, 4.364, 6.007], [4.791, 8.621, 12.24], [9.615, 10.271, 9.071], [9.317, 5.546, 9.24], [4.898, 4.13, 8.68], [10.05, 1.349, 10.892], [6.743, 2.852, 5.558], [3.355, 4.049, 6.14], [0.421, 3.402, 12.011], [0.94, 9.397, 7.391], [4.732, 4.597, 5.452], [8.635, 9.6, 5.54], [7.416, 8.51, 9.454], [4.677, 9.539, 21.182], [0.827, 6.782, 13.198], [5.085, 8.426, 16.455], [6.24, 3.343, 18.732], [1.242, 2.909, 19.057], [7.446, 0.793, 22.942], [2.148, 9.538, 20.976], [0.906, 2.54, 22.564], [7.445, 7.795, 22.954], [8.723, 7.705, 19.322], [7.445, 4.288, 22.948], [5.002, 4.294, 22.99], [3.1, 3.774, 15.827], [5.002, 7.788, 22.993], [4.681, 2.542, 21.177], [8.558, 0.732, 19.373], [8.011, 2.38, 16.661], [7.336, 6.2, 17.412], [4.71, 2.66, 16.59], [1.149, 0.021, 18.226], [6.151, 2.54, 22.571], [9.924, 9.539, 21.185], [3.723, 1.327, 12.997], [1.345, 2.768, 15.509], [8.095, 2.597, 18.686], [5.004, 0.792, 22.993], [7.397, 6.048, 20.993], [6.149, 9.539, 22.574], [0.879, 7.315, 18.566], [3.358, 4.086, 19.366], [6.28, 1.772, 15.728], [0.9, 6.04, 22.567], [4.49, 2.529, 18.64], [1.721, 0.735, 16.322], [2.421, 5.329, 16.806], [3.563, 7.79, 21.462], [6.145, 6.041, 22.574], [3.42, 10.187, 16.8], [8.694, 4.45, 19.378], [8.81, 7.792, 21.475], [6.571, 3.09, 14.415], [7.395, 9.541, 20.989], [4.669, 9.502, 18.236], [4.68, 6.042, 21.174], [10.258, 4.294, 22.995], [0.863, 4.809, 19.029], [2.199, 7.793, 22.94], [6.137, 8.31, 18.985], [9.926, 6.043, 21.181], [9.693, 5.981, 18.382], [7.792, 9.47, 18.656], [3.955, 0.734, 19.365], [3.566, 4.291, 21.459], [9.82, 4.988, 16.73], [2.52, 2.401, 17.611], [2.152, 2.542, 20.976], [3.262, 8.086, 19.194], [2.199, 4.287, 22.933], [2.619, 6.024, 18.616], [3.568, 0.79, 21.459], [8.814, 4.292, 21.474], [10.259, 0.791, 22.993], [9.928, 2.544, 21.181], [0.904, 9.538, 22.566], [10.19, 0.842, 15.831], [8.816, 0.791, 21.471], [2.199, 0.788, 22.93], [9.313, 9.394, 14.174], [9.849, 3.189, 15.9], [2.15, 6.046, 20.98], [10.257, 7.788, 22.998], [7.401, 2.546, 20.987], [4.689, 7.331, 11.284], [8.505, 5.471, 10.85], [9.524, 0.102, 12.616], [4.65, 5.155, 15.217], [0.504, 8.414, 13.885], [3.703, 3.108, 13.903], [8.705, 9.34, 16.871], [6.246, 0.275, 17.823], [5.566, 4.982, 12.219], [4.267, 9.579, 15.158], [10.137, 2.568, 18.055], [5.57, 6.492, 16.409], [5.301, 4.184, 13.774], [1.542, 8.995, 19.054], [0.735, 9.016, 15.661], [3.609, 9.814, 11.86], [9.527, 4.053, 14.172], [4.691, 6.06, 18.15], [5.32, 0.502, 14.521], [6.467, 6.276, 19.11]]}, "structure_after_r2SCAN": {"cell_angstrom": [10.5, 10.5, 28.0], "elements": "O O O O Si O O Si Si Si O O Si O O O O Si Si O O O O O Si Si O Si O O O O O Si Si Si O Si Si Si Si O O O O O O Si O O O O O O O O O O Si Si Si O O Si O O Si O O O Si O O O O O Hf O O Hf O O O O Hf O O O O O O O Hf O Hf O Hf O O Hf O O Hf Hf Hf Hf O Hf Hf O O Hf O O Hf O O O O O O Hf Hf O Hf O O O O O Hf Hf Hf O O Hf O Hf O O Hf O O O O Ga Ga O Ga O O O O Ga O Sc Ga Ga O O O O O Sc", "tags": "10110100000110001001000101100101011111111000110110010101111011101001000121111222212212211111221112221112111221121212212121112112121222221221122211111111111111111111", "positions_angstrom": [[1.145, 5.754, 10.541], [8.428, 9.501, 7.149], [1.223, 2.645, 9.353], [3.257, 5.585, 12.037], [6.46, 1.243, 5.672], [7.956, 7.029, 11.585], [7.334, 5.438, 5.389], [0.918, 10.482, 6.187], [5.293, 10.36, 7.917], [8.407, 6.592, 5.848], [3.147, 2.494, 5.756], [8.518, 3.976, 11.852], [7.752, 8.551, 11.064], [2.041, 4.934, 5.726], [6.105, 4.55, 7.639], [6.341, 0.931, 7.265], [5.289, 0.148, 9.496], [0.314, 2.493, 7.999], [7.405, 8.448, 7.844], [1.712, 9.999, 9.868], [0.814, 1.424, 6.909], [8.409, 8.034, 5.017], [5.873, 8.886, 7.456], [4.61, 5.322, 9.714], [0.693, 5.272, 6.593], [5.94, 1.474, 10.212], [5.474, 1.593, 11.734], [3.574, 0.929, 5.801], [9.287, 2.164, 8.392], [5.36, 2.777, 9.421], [3.861, 0.274, 7.276], [3.372, 0.452, 14.496], [2.281, 0.068, 5.289], [0.506, 9.377, 8.936], [1.91, 6.454, 11.778], [9.575, 3.261, 12.856], [4.754, 8.434, 13.715], [0.332, 6.32, 9.245], [9.066, 1.121, 9.622], [10.365, 9.843, 15.692], [2.252, 9.472, 11.292], [7.872, 6.982, 7.34], [10.147, 10.115, 5.238], [5.003, 0.852, 5.002], [9.005, 9.455, 11.472], [0.127, 7.91, 9.44], [0.218, 3.897, 7.258], [4.663, 5.838, 11.235], [2.344, 1.67, 11.574], [9.927, 5.966, 5.822], [1.153, 6.205, 7.821], [6.477, 9.277, 11.804], [7.592, 0.254, 5.012], [1.183, 9.799, 12.507], [3.555, 4.084, 7.766], [7.559, 1.27, 10.123], [2.353, 7.886, 11.18], [9.241, 1.692, 13.31], [1.012, 2.319, 10.932], [6.264, 4.364, 6.007], [5.01, 8.716, 12.16], [9.691, 10.266, 9.072], [9.409, 5.56, 9.361], [4.898, 4.13, 8.68], [10.147, 1.349, 10.887], [6.743, 2.852, 5.558], [3.355, 4.049, 6.14], [0.511, 3.399, 12.013], [0.94, 9.397, 7.391], [4.732, 4.597, 5.452], [8.635, 9.6, 5.54], [7.516, 8.526, 9.451], [5.566, 9.476, 21.066], [1.058, 6.783, 13.121], [5.94, 8.478, 16.334], [7.065, 3.413, 18.716], [2.123, 2.812, 18.964], [8.335, 0.73, 22.826], [3.037, 9.474, 20.86], [1.795, 2.476, 22.448], [8.334, 7.732, 22.838], [9.606, 7.652, 19.212], [8.334, 4.225, 22.832], [5.891, 4.23, 22.874], [3.868, 3.763, 15.761], [5.891, 7.724, 22.877], [5.57, 2.478, 21.061], [9.443, 0.698, 19.287], [8.752, 2.467, 16.577], [7.995, 6.118, 17.185], [5.603, 2.701, 16.444], [1.913, 0.032, 18.212], [7.04, 2.477, 22.455], [10.813, 9.476, 21.069], [3.86, 1.456, 12.84], [2.053, 2.835, 15.45], [8.891, 2.546, 18.607], [5.893, 0.729, 22.877], [8.286, 5.985, 20.877], [7.038, 9.476, 22.458], [1.79, 7.296, 18.518], [4.248, 3.977, 19.23], [7.148, 1.938, 15.365], [1.789, 5.977, 22.451], [5.408, 2.403, 18.469], [2.422, 0.734, 16.31], [3.173, 5.281, 16.76], [4.452, 7.726, 21.346], [7.034, 5.977, 22.458], [4.072, 10.044, 16.739], [9.537, 4.403, 19.27], [9.699, 7.728, 21.359], [7.146, 3.278, 14.06], [8.284, 9.478, 20.873], [5.5, 9.436, 18.135], [5.568, 5.978, 21.058], [11.147, 4.23, 22.879], [1.749, 4.714, 19.021], [3.088, 7.73, 22.824], [6.951, 8.206, 18.863], [10.815, 5.98, 21.065], [10.668, 5.963, 18.428], [8.564, 9.429, 18.66], [4.665, 0.684, 19.266], [4.454, 4.228, 21.343], [10.71, 5.102, 16.711], [3.365, 2.334, 17.462], [3.041, 2.479, 20.86], [4.142, 8.047, 19.114], [3.088, 4.224, 22.817], [3.504, 5.958, 18.542], [4.456, 0.727, 21.343], [9.702, 4.229, 21.358], [11.148, 0.728, 22.877], [10.817, 2.48, 21.065], [1.793, 9.474, 22.45], [10.909, 0.867, 15.759], [9.705, 0.728, 21.355], [3.088, 0.724, 22.814], [9.76, 9.447, 14.187], [10.631, 3.31, 15.92], [3.038, 5.983, 20.864], [11.146, 7.725, 22.882], [8.29, 2.482, 20.871], [4.904, 7.43, 11.196], [8.561, 5.495, 10.95], [9.741, 0.091, 12.62], [5.289, 5.2, 15.048], [0.913, 8.428, 13.82], [4.217, 3.184, 13.76], [9.364, 9.414, 16.847], [6.994, 0.345, 18.055], [5.873, 5.067, 11.938], [5.001, 9.627, 15.11], [10.969, 2.566, 17.967], [6.315, 6.506, 16.236], [5.77, 4.277, 13.52], [2.443, 8.995, 18.967], [1.291, 8.985, 15.555], [3.797, 9.864, 11.758], [9.882, 3.994, 14.248], [5.483, 6.019, 17.999], [6.148, 0.466, 14.603], [7.286, 6.054, 18.921]]}, "run_times": ["melt and quench of 2 cells with the learned potential PET-MAD, 64 runs (164 atoms): 2,055 to 5,384 s each on 4 vCPUs (AMD EPYC, Intel Xeon).", "r²SCAN relaxation, 128 runs (164 atoms): 103 to 858 s each on 16 vCPUs (AMD EPYC, Intel Xeon).", "HSE06 single point, 4 runs (164 atoms): 388 to 704 s each on 16 vCPUs (AMD EPYC, Intel Xeon)."]}